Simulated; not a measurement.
{"property": "capture of carriers at a defect's level", "host": "wurtzite GaN", "formula": "GaN", "space_group": "P6_3mc", "defect": "an interstitial W", "symbol": "W_i", "level": "(+2/+1)", "method": "Every value is calculated by DFT, and not measured, in our plane-wave PAW DFT code. Each is under its method's name: the screened hybrid HSE06; DD-r²SCAN, which is r²SCAN with a share of 1/ε∞ = 0.184 of unscreened exact exchange; the middle-range hybrid HISS; or plain r²SCAN, whose gap is too narrow. The cell has 156 sites, on r²SCAN's lattice, with one mean-value k-point and smooth cutoffs centred on 480 eV (HSE06 and HISS) and 510 eV (DD-r²SCAN and r²SCAN). Each charge's start came from a search of many sites, shapes and spins in r²SCAN and HSE06. HSE06 relaxed those starts. To find two states that a downhill path joins, one charge's structure is then given the other charge and relaxed. Each method relaxed both states at those spins, and followed each along the line through the minima, with closed shells kept unpolarised. Lower electronic states were searched for at both minima's structures, and not at the other points. The points take a looser SCF tolerance than the default, which moved a test's energy by under 0.2 meV. Where the carrier leaves its orbital on the defect, the difference of the two curves is extended as a straight line. Levels have Kumagai and Oba's correction (Phys. Rev. B 89, 195205), and count from that method's own band edges. The ions beyond the cell are added, as a second vibration that a point charge displaces, to the relaxation energies, Huang–Rhys factors, light, barriers and cross-sections. Cross-sections follow Alkauskas, Yan and Van de Walle (Phys. Rev. B 90, 075202), on each method's anharmonic curves. All take HSE06's electron–phonon coupling with the bands within 26 meV of the edge, uncorrected for the cell's charge, and a point charge's Sommerfeld factor at HSE06's harmonic mean mass. That analysis is by our own code. There is no spin–orbit coupling, dispersion term, vibrational entropy or narrowing of the gap by vibrations.", "lab_check": {"result": "This kind missed most of the marks that were set before it was compared with measurements. Only its levels passed. The figures are HSE06's, mostly for Si, Ge and GaN, and no gate oxide or silicon nitride was checked.", "levels": "Passed in HSE06 and DD-r²SCAN, and missed in the other two. 55 of 57 were found, and missed by 0.13 eV on average (10% of the gap), and by up to 0.67. DD-r²SCAN's missed by 0.13, HISS's by 0.18 and r²SCAN's by 0.28. Differences within a host missed by 0.14 eV, which is 90% of their mean size, though those over 0.2 eV had the right sign in 93% of pairs. The only three in oxides (Ga₂O₃ and ZnO) were all about 0.4 eV too shallow (34 to 71% of their depth). HSE06's gaps of GaN and AlN are 8% too narrow, and the other hybrids' 5 to 16% too wide. Oxides' gaps may be further off.", "relaxation_energies": "Missed. 20 were too large by 0.17 eV on average (53% of the measured mean), as an offset and not a factor, and the other hybrids' were larger still. In GaN about 0.07 eV of that comes from how the measured ones are defined. Changes within a host were good to 28%, and those over 0.1 eV had the right sign in 96% of pairs. Ten phonon energies were 37% too low, largely as they leave out the ions beyond the cell.", "light": "Missed. All 16 energies were too low, by 0.45 eV on average (17%; DD-r²SCAN's missed by 12% and HISS's by 11%) and by up to 1.3 in ZnO, though changes over 0.2 eV within a host all had the right sign. Ten widths in GaN were within 11% on average, but their order was unreliable.", "cross_sections": "Missed badly. 30 of 44 got a value. The 16 that release under three times their relaxation energy were off by a median factor of 10, and by up to 10⁵. The other 14 were off by a median factor of about 6,000, and by up to 10¹⁰ or more, nearly all too low, as were all 7 at attractive centres.", "barriers": "Missed. The cross-sections' own had a value for only 11, which missed by 0.02 eV on average, or as much as their size. Of the 16 classical barriers on the curves, 8 were under 0.1 eV, and the rest were 0.12 to 2.3 eV. So a high barrier or a small cross-section here doesn't show that the real capture is slow."}, "known_error": "A random sample, of 69 levels of 25 defects, was repeated in HSE06 in a cell about twice as large, at one k-point. In gaps over 2 eV the levels moved by 0.3% of the gap on average, the relaxation energies by 1.5% of their mean and the barriers by 5% of theirs. In narrower gaps those were 1.3%, 7% and 27%, the last mostly in a few cases. Cross-sections typically moved under twofold, but at worst by over 10⁵ (in Ge). By the later, fuller set of those repeats, about one in nine distances between the minima, and one in seven Huang–Rhys factors, moved by 10% or more. Searching 26 crossings in all coordinates changed their barriers by about 20% of their mean, and lowered 5 by over 0.1 eV. In a small cell, VASP's HSE06 repeated 172 sums of the two relaxation energies to 0.3% of their mean in the wider gaps, and to 0.5% in the narrower. In one more it ended in another electronic state, and was 55% higher. A barrier that rests on an extended curve is rough. Searching 47 defects again, with three times the random moves, found a state that was over 0.1 eV lower at 5 of their 154 stable charges (3%), all in oxides.", "definitions": "Q is the mass-weighted distance along the straight line from the higher charge's minimum (x = 0) to the lower's (x = 1). A charge's relaxation energy is its energy at the other's structure above its own minimum. Its phonon energy is from the cell's curvature along Q about that minimum, and its Huang–Rhys factor counts the phonons in its relaxation. A barrier on the curves is the least classical energy at which the two states meet, with the carrier at its band's edge. Tunnelling or a crossing off the line can make a real activation energy far lower, and a repulsive centre's field adds to it. Marcus's is (released − λ)²/4λ, for the mean relaxation energy λ, where the two are within twofold. A capture is inverted if it releases more than the final charge's relaxation energy. Light's energies are vertical ones, between the level and that band's edge. They're given where they lie in the gap and both charges keep the carrier on the defect, and don't show that it glows. A width is at half height, for a Gaussian. It takes one vibration along the line for all those in the cell, and so is narrower than they would give wherever soft and stiff ones both take part. A cross-section is for direct capture by many phonons alone, into one final structure, and is the coefficient over √(3kT/m), with the density-of-states mass. It leaves out capture through excited or hydrogen-like states, other vibrations, Auger capture and light, so a real one can be far larger. The carrier is taken to be in its band, though many oxides trap holes by themselves. A host's atom between the sites, with an empty site beside it, has sometimes just swung aside by about 1 Å, with its bonds whole. A small v is a vacancy.", "notes_with_values_in_HSE06_unless_they_name_another_method": ["Some of these results are doubtful; see the notes after them."], "band_gap_eV": {"HSE06": 3.21, "DD-r²SCAN": 3.69, "HISS": 4.06, "r²SCAN": 2.36}, "level_above_valence_band_eV": {"HSE06": 2.23, "DD-r²SCAN": 2.47, "HISS": 2.64, "r²SCAN": 1.65}, "distance_between_the_minima_u½Å": {"HSE06": 8.45, "DD-r²SCAN": 8.42, "HISS": 8.58, "r²SCAN": 8.03}, "longest_move_of_an_atom_Å": {"HSE06": 0.48, "DD-r²SCAN": 0.48, "HISS": 0.49, "r²SCAN": 0.45}, "part_of_each_relaxation_energy_from_ions_beyond_the_cell_eV": 0.14, "states": [{"charge": 2, "net_spin_μB": 2, "structure_in_HSE06": "One W lies between the sites, with 4 N at 2.01 to 2.38 Å and 6 Ga at 2.36 to 2.69 Å. Of the host's other atoms, these have drawn apart: N–Ga from 1.95 to 2.64 Å and Ga–N from 1.95 to 2.62 Å.", "relaxation_energy_eV": {"HSE06": 1.21, "DD-r²SCAN": 1.28, "HISS": 1.39, "r²SCAN": 1.12}, "phonon_energy_meV": {"HSE06": 22, "DD-r²SCAN": 22, "HISS": 23, "r²SCAN": 21}, "Huang_Rhys_factor": {"HSE06": 51.0, "DD-r²SCAN": 54.0, "HISS": 56.0, "r²SCAN": 48.0}}, {"charge": 1, "net_spin_μB": 1, "structure_in_HSE06": "One W lies between the sites, with 3 N at 1.81 to 2.17 Å and 4 Ga at 2.34 to 2.71 Å. Of the host's other atoms, these have drawn apart: Ga–N from 1.95 to 2.63 Å and Ga–N from 1.95 to 2.66 Å.", "relaxation_energy_eV": {"HSE06": 0.75, "DD-r²SCAN": 0.78, "HISS": 0.84, "r²SCAN": 0.71}, "phonon_energy_meV": {"HSE06": 19, "DD-r²SCAN": 19, "HISS": 20, "r²SCAN": 19}, "Huang_Rhys_factor": {"HSE06": 34.0, "DD-r²SCAN": 35.0, "HISS": 36.0, "r²SCAN": 32.0}}], "electron_capture": {"reaction": "W_i(+2) + e⁻ → W_i(+1)", "centre": "attractive", "energy_released_eV": {"HSE06": 0.99, "DD-r²SCAN": 1.22, "HISS": 1.42, "r²SCAN": 0.72}, "barrier_rests_on_an_extended_curve_in": "HISS", "barrier_on_the_curves_eV": {"HSE06": 0.08, "HISS": "0.0 to 0.1, by where the extension begins", "r²SCAN": 0.0}, "Marcus's_barrier_eV": {"HSE06": 0.0, "DD-r²SCAN": 0.01, "HISS": 0.02, "r²SCAN": 0.01}, "emitted_light_eV": {"HSE06": 0.24, "DD-r²SCAN": 0.44, "HISS": 0.57}, "its_width_at_0_K_eV": {"DD-r²SCAN": 0.28}, "absorbed_light_that_frees_the_carrier_eV": {"HSE06": 2.2, "DD-r²SCAN": 2.5, "HISS": 2.8, "r²SCAN": 1.84}, "doubts_on_the_cross_section": "The coupling was taken at a minimum beyond the stretch over which the curves follow one orbital, so it may be another orbital's.", "direct_multiphonon_cross_section_at_300_K_cm²": {"HSE06": 1.5e-14, "DD-r²SCAN": 1.1e-15, "r²SCAN": 6.7e-14}, "its_range_among_the_hybrids_in_decades": 1.1, "in_HSE06": {"coupling_eV_per_u½Å": 0.0062, "coupling_taken_at": "W_i(+1)", "Sommerfeld_factor_at_300_K": 15.0, "coefficient_at_300_K_cm³_per_s": 4e-07, "cross_section_cm²": {"150 K": 3e-14, "450 K": 1.1e-14}, "its_activation_energy_near_300_K_eV": -0.02}}, "hole_capture": {"reaction": "W_i(+1) + h⁺ → W_i(+2)", "centre": "repulsive", "energy_released_eV": {"HSE06": 2.23, "DD-r²SCAN": 2.47, "HISS": 2.64, "r²SCAN": 1.65}, "barrier_rests_on_an_extended_curve_in": "r²SCAN", "barrier_on_the_curves_eV": {"HSE06": "not found, as the level stops moving", "DD-r²SCAN": "not found, as the level stops moving", "HISS": "not found, as the level stops moving", "r²SCAN": "0.1 to 0.3, by where the extension begins"}, "Marcus's_barrier_eV": {"HSE06": 0.4, "DD-r²SCAN": 0.5, "HISS": 0.52, "r²SCAN": 0.15}, "emitted_light_eV": {"HSE06": 1.01, "DD-r²SCAN": 1.19, "HISS": 1.26, "r²SCAN": 0.53}, "absorbed_light_that_frees_the_carrier_eV": {"HSE06": 2.98, "DD-r²SCAN": 3.25, "HISS": 3.48, "r²SCAN": 2.36}, "no_cross_section": "The curves give none."}, "agreement_between_methods": {"the_level_lies": {"in the gap's upper half": "HSE06, DD-r²SCAN, HISS and r²SCAN"}, "the_electron's_capture_is": {"inverted": "HSE06, DD-r²SCAN, HISS and r²SCAN"}, "the_hole's_capture_is": {"inverted": "HSE06, DD-r²SCAN, HISS and r²SCAN"}, "range_of_λ_among_the_hybrids_as_percent_of_its_mean": 13}, "atoms_in_HSE06": {"orbital_that_takes_the_carrier": "By Löwdin's projections at x = 0.5 and one k-point, which can make like atoms differ, it has 59% on W1 (mostly d) and 7% on N4 (mostly p), and 2% on the half of the atoms that is furthest from the defect.", "bonds_and_near_distances_that_change_most_Å_from_+2_to_+1": ["Ga3–N2 1.990 → 2.658", "N4–W1 2.380 → 2.950", "Ga2–W1 2.527 → 2.788", "Ga3–W1 2.599 → 2.339", "Ga3–N3 2.106 → 2.363", "N1–Ga1 2.636 → 2.398"], "columns": "atom | place at x = 0, in Å from the defect's middle | move to x = 1, in Å | moments at x = 0 and 1, in μB | Bader charges likewise", "nearest_atoms": ["W1 | 0.00 0.00 0.00 | -0.13 -0.35 0.29 | 1.24 0.61 | 1.27 1.02", "N1 | 0.59 1.88 0.37 | -0.14 -0.18 0.12 | 0.09 0.06 | -1.61 -1.67", "N2 | -1.35 -1.45 0.37 | -0.34 0.20 -0.21 | 0.09 0.00 | -1.61 -1.49", "N3 | 1.74 -1.00 0.56 | 0.21 0.09 -0.06 | 0.08 0.06 | -1.66 -1.67", "Ga1 | -1.58 0.90 1.51 | 0.01 0.07 0.05 | 0.04 0.04 | 1.26 1.27", "N4 | -1.28 0.74 -1.87 | -0.06 0.09 -0.26 | 0.08 0.01 | -1.66 -1.67", "Ga2 | 0.41 1.89 -1.62 | -0.11 -0.16 0.12 | 0.04 0.01 | 1.64 1.66", "Ga3 | 0.21 -2.22 1.33 | 0.12 -0.05 0.23 | 0.04 0.04 | 1.64 1.27"]}, "curves_in_HSE06": {"columns": "x | Q in u½Å | the cell's energy in eV above its own minimum, of W_i(+2) | of W_i(+1). Brackets mark a point that the curve leaves out, as one charge's electrons are changing their state there or before it, and a dash one that wasn't obtained.", "points": ["-0.60 | -5.06 | 2.653 | (3.433)", "-0.47 | -3.99 | 1.441 | (2.233)", "-0.33 | -2.81 | 0.622 | 1.401", "-0.24 | -2.06 | 0.304 | 1.059", "0.00 | 0.00 | 0.000 | 0.607", "0.25 | 2.11 | 0.181 | 0.537", "0.50 | 4.23 | 0.453 | 0.448", "0.75 | 6.34 | 0.689 | 0.166", "1.00 | 8.45 | (1.069) | 0.000", "1.25 | 10.54 | (1.533) | 0.212", "1.41 | 11.93 | – | 0.607", "1.62 | 13.68 | – | 1.402", "1.84 | 15.52 | – | 2.601"]}, "host_crystal": {"primitive_cell_Å": ["3.1839 0.0000 0.0000", "-1.5920 2.7574 0.0000", "0.0000 0.0000 5.1846"], "supercell_matrix": [[3, -1, 1], [-2, -3, 2], [1, -2, -2]], "nearest_image_Å": 12.6, "means_over_directions_in_r²SCAN": {"optical_permittivity": 5.43, "static_permittivity": 9.95, "mean_longitudinal_optical_phonon_meV": 91}, "masses_of_one_band_and_valley_in_HSE06": {"electron": {"density_of_states": 0.2, "harmonic_mean": 0.2}, "hole": {"density_of_states": 1.4, "harmonic_mean": 0.51}}}, "notes_on_the_results": {"notes_with_values_in_HSE06_unless_they_name_another_method": ["This W_i(+2) lies 0.50 eV above the lowest that was found at that charge, and so is metastable. The level between the two charges' lowest states is at 2.73 eV from the valence band's edge.", "In HSE06, DD-r²SCAN and HISS the level stops moving along the line before it reaches the valence band. An excited state, which an extended curve may follow, or other motions could still take it there, so this doesn't show that holes are captured slowly.", "In HSE06, DD-r²SCAN, HISS and r²SCAN the carrier changes its orbital on the defect between the minima. The curves keep to one orbital, so barriers beyond that change are less sure."]}, "run_times": ["HSE06 relaxation and search for lower electronic states in our DFT code, 4 runs (157 atoms): 23 to 41 s each on one H100.", "HSE06 in our DFT code: both charges' relaxations, the points of both curves, and the searches for lower electronic states (157 atoms): 262 s on one H100.", "HSE06 relaxation of the perfect supercell, and band edges in the primitive cell, in our DFT code (156 atoms): 19 s on one H200.", "HSE06 electron–phonon couplings with the band edges in our DFT code (157 atoms): 167 s on one H100.", "DD-r²SCAN in our DFT code: both charges' relaxations, the points of both curves, and the searches for lower electronic states (157 atoms): 337 s on one H100.", "DD-r²SCAN relaxation of the perfect supercell, and band edges in the primitive cell, in our DFT code (156 atoms): 17 s on one H200.", "HISS in our DFT code: both charges' relaxations, the points of both curves, and the searches for lower electronic states (157 atoms): 349 s on one H100.", "HISS relaxation of the perfect supercell, and band edges in the primitive cell, in our DFT code (156 atoms): 28 s on one H200.", "r²SCAN in our DFT code: both charges' relaxations, the points of both curves, and the searches for lower electronic states (157 atoms): 1,256 s on 32 vCPUs (Intel Xeon).", "r²SCAN relaxation of the perfect supercell, and band edges in the primitive cell, in our DFT code (156 atoms): 12 s on one H200."]}